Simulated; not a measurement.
{"formula": "K2InNpBr8", "space_group": "P2/m", "property": "relaxed structure and formation energy", "method": {"name": "r²SCAN+rVV10", "program": "dft", "known_error": "On compounds of Pa to Cm in our tests, with or without rVV10, it missed over 50 measured formation enthalpies by 0.07 to 0.08 eV per atom and 147 volumes by 2.2% on average."}, "notes": ["A learned potential took the relaxation's first steps, and DFT finished it. No distortion of lower symmetry was looked for, except any that an order of spins or orbitals brings, so the crystal may be unstable against one.", "The values with spin–orbit coupling rest on a further run, with no atom moved and the spins started along c. All the others leave it out. With Pa to Cm we haven't tested the coupling's effect on the formation energy against measurement, and it can differ much between functionals and between programs.", "The hull is built from a list of measured and predicted phases of these elements, in the same method. Most of those were relaxed by a learned potential and then loosely by DFT, which in a few left the potential's cell as it was.", "In our tests the cohesive energies of Th to Cm missed by up to 1 eV per atom.", "A label such as Br1 counts that element's sites, in the structure's order.", "The formation energy is relative to bcc K, fcc In, α-Np and solid Br₂.", "Our list of phases has no other structure of this formula, so none was compared.", "A partly filled 5f shell has several states in r²SCAN, and a calculation can end in one that is up to 0.1 eV per atom above the lowest, with another gap and another ranking of the magnetic orders.", "The moments on neptunium are the spins alone, without the orbital moment, which opposes the spin and is usually as large or larger. The real moments on neptunium, and their order, may be quite different, or they may vanish.", "Neptunium has no stable isotope, so this crystal is radioactive.", "With spin–orbit coupling a gap in r²SCAN+rVV10 is usually too narrow, so it needn't be nearer the real one than the gap without.", "r²SCAN+rVV10 can choose the wrong magnetic order, or give one to a crystal that really has none."], "caution": "Some of these results are doubtful; see the notes after them.", "values": {"formation_energy_eV_per_atom": -1.58, "energy_above_hull_meV_per_atom": 93, "cohesive_energy_eV_per_atom": 3.35, "band_gap_eV": 1.03, "gap_is_direct": true, "least_direct_gap_eV": 1.03, "density_g_per_cm3": 4.17, "volume_Å3_per_atom": 35.51, "magnetic_order": "ferromagnetic", "kind_of_order_is_decided_in_this_method": false, "net_moment_μB_per_formula_unit": 4.0, "formation_energy_with_spin_orbit_eV_per_atom": -1.557, "band_gap_with_spin_orbit_eV": 0.75, "dimensions_of_bonding": 3, "is_polar": false, "nearest_neighbours_Å": {"In–Br": 2.58, "Np–Br": 2.83, "K–Br": 3.13}, "neighbours": {"K": "6 Br (2 at 3.13, 2 at 3.20 and 2 at 3.31 Å) [KBr₆ octahedron, angles 86 to 100°]", "In": "6 Br (2 at 2.58 and 4 at 2.77 Å) [InBr₆ octahedron, angles 86 to 94°]", "Np": "6 Br (2 at 2.83 and 4 at 2.95 Å) [NpBr₆ octahedron, angles 80 to 100°]", "Br1": "1 In at 2.58 Å and 2 K at 3.20 Å", "Br2": "1 Np at 2.83 Å and 2 K at 3.13 Å", "Br3": "1 In at 2.77 Å, 1 Np at 2.95 Å and 1 K at 3.31 Å"}, "lowest_mixture_of_other_formulas": [{"formula": "K2NpBr5", "space_group": "Pnma", "share_of_atoms": 0.667, "formation_energy_eV_per_atom": -2.006, "structure_is_by_analogy": true}, {"formula": "InBr3", "space_group": "C2/m", "share_of_atoms": 0.333, "formation_energy_eV_per_atom": -1.007, "structure_is_from": "the Materials Project"}], "energy_above_that_mixture_meV_per_atom": 93}, "structure": {"cell": {"a": 6.947, "b": 8.605, "c": 7.136, "beta": 92.57}, "sites": [["K", "2i", 0, 0.2403, 0], ["In", "1g", 0.5, 0, 0.5], ["Np", "1h", 0.5, 0.5, 0.5], ["Br", "2m", 0.307, 0, 0.182], ["Br", "2n", 0.2793, 0.5, 0.1565], ["Br", "4o", 0.2671, 0.2361, 0.6271]], "relaxed_in": "r²SCAN+rVV10", "before_relaxation": {"source": "a calculated one from the Alexandria database", "space_group": "P2/m", "cell": {"a": 7.071, "b": 8.829, "c": 7.423, "beta": 93.29}, "sites": [["K", "2i", 0, 0.2441, 0], ["In", "1g", 0.5, 0, 0.5], ["Np", "1h", 0.5, 0.5, 0.5], ["Br", "2m", 0.2974, 0, 0.1902], ["Br", "2n", 0.2776, 0.5, 0.1724], ["Br", "4o", 0.2787, 0.2438, 0.6259]]}}, "notes_on_the_results": {"notes": ["The lowest orders that were compared lie within 1 meV per magnetic atom of each other, so in this method the crystal would order only below about 10 K, if at all, unless other pairs of spins couple more strongly.", "Through its 6 Br, In shares edges with 2 Np. Through its 6 Br, Np shares edges with 2 In. That count leaves out K.", "The magnetic order is undecided, since the lowest states are too close to rank with confidence.", "The gap depends on the order: in r²SCAN+rVV10 and on the same k-points, another state, with opposed spins and no net moment, has a gap that is 0.07 eV wider.", "The band gap is direct, at Γ. Both edges of the gap belong to the majority spin. The valence bands are as high at the zone-boundary point k = (0, 0.5, 0), to within 0.01 eV. r²SCAN puts the filled 5f levels of neptunium too high and the empty ones too low, so the real gap may be much wider than r²SCAN's, as it was by 1.5 to 2 eV in our tests of three dioxides. Here k is in the reciprocal axes of the conventional cell.", "A run with spin–orbit coupling can settle in several states, so it was started both afresh and from the saved density of a run without the coupling. The start from the density gives the values with the coupling, since it ended 47 meV per Np atom below the fresh start, which had a gap of 0.79 eV. These starts can't rule out a still lower state. Each run that read the density was on the DFT code, and its time includes a repeat of the run that saved it."]}, "run_times": {"relaxation_and_ground_state": ["The learned potential PET-OMat, first guess at the structure, which DFT may not use (12 atoms): 13 s on 4 vCPUs (AMD EPYC).", "r²SCAN+rVV10 single point, 3 runs (12 atoms, spin-polarised): from 49 s (16 k-points, light settings) to 2.6 min (24 k-points) on 4 vCPUs (Intel Xeon), summing to 4.3 min.", "r²SCAN+rVV10 single point, 9 runs (spin-polarised, light settings): from 16 s (12 atoms, 36 k-points) to 4.0 min (24 atoms, 8 k-points) on 16 vCPUs (Intel Xeon), summing to 9.9 min.", "r²SCAN+rVV10 relaxation, 5 runs (spin-polarised): from 57 s (12 atoms, 120 k-points, 2 steps) to 14 min (12 atoms, 48 k-points, 16 steps) on 16 vCPUs, summing to 26 min.", "r²SCAN+rVV10 single point with band energies, 3 runs (12 atoms, spin-polarised): from 47 s (16 k-points, bands at 16 k-points) to 2.2 min (120 k-points, bands at 20 k-points) on 16 vCPUs (Intel Xeon), summing to 5.2 min.", "r²SCAN+rVV10+SOC single point with band energies, 2 runs (12 atoms, 16 k-points): 1.8 min (bands at 16 k-points) and 7.8 min (with a search for the band edges over many further k-points) on 16 vCPUs (Intel Xeon).", "r²SCAN+rVV10+SOC single point with band energies, 2 runs (12 atoms, 16 k-points): 6.2 min (bands at 16 k-points) and 27 min (with a search for the band edges over many further k-points) on 4 vCPUs (Intel Xeon).", "Together these used 16 vCPU-hours."]}}